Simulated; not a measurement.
{"formula": "Sc3BiSb2", "space_group": "Immm", "property": "relaxed structure and formation energy", "method": {"name": "r²SCAN+rVV10", "program": "dft"}, "notes": ["A learned potential took the relaxation's first steps, and DFT finished it. No distortion of lower symmetry was looked for, except any that an order of spins or orbitals brings, so the crystal may be unstable against one.", "The values with spin–orbit coupling rest on a further run, with no atom moved. All the others leave it out.", "The hull is built from a list of measured and predicted phases of these elements, in the same method. Most of those were relaxed by a learned potential and then loosely by DFT, which in a few left the potential's cell as it was.", "In our tests the cohesive energies of 22 transition metals missed by 0.4 eV per atom on average, and a compound carries its elements' errors in proportion.", "Without spin–orbit coupling, which lowers free atoms of Tl, Pb, Bi and Po, the cohesive energy is too high.", "The states at the Fermi level are averaged over about 0.1 eV.", "A label such as Sc1 counts that element's sites, in the structure's order.", "The formation energy is relative to hcp Sc (ferromagnetic in r²SCAN+rVV10, unlike the real metal; the moments lower that metal by about 40 meV per Sc atom), rhombohedral Bi and rhombohedral Sb."], "values": {"formation_energy_eV_per_atom": -1.039, "energy_above_hull_meV_per_atom": 6, "cohesive_energy_eV_per_atom": 4.5, "band_gap_eV": 0.0, "states_at_fermi_level_per_eV_per_atom": 0.15, "unenhanced_sommerfeld_coefficient_mJ_per_K2_per_mol_of_atoms": 0.35, "density_g_per_cm3": 6.33, "volume_Å3_per_atom": 25.68, "magnetic_order": "none", "formation_energy_with_spin_orbit_eV_per_atom": -1.034, "band_gap_with_spin_orbit_eV": 0.0, "states_at_fermi_level_with_spin_orbit_per_eV_per_atom": 0.16, "dimensions_of_bonding": 3, "is_polar": false, "nearest_neighbours_Å": {"Sc–Sb": 2.93, "Sc–Bi": 2.95}, "neighbours": {"Sc1": "4 Sb at 2.94 Å and 2 Bi at 2.95 Å", "Sc2": "4 Sb (2 at 2.93 and 2 at 2.95 Å) and 2 Bi at 2.99 Å", "Bi": "6 Sc (2 at 2.95 and 4 at 2.99 Å) [octahedron]", "Sb": "6 Sc (2 at 2.93, 2 at 2.94 and 2 at 2.95 Å) [octahedron]"}, "lowest_mixture_of_other_formulas": [{"formula": "Sc2BiSb", "space_group": "P6_3/mmc", "share_of_atoms": 0.667, "formation_energy_eV_per_atom": -1.001, "structure_is_by_analogy": true}, {"formula": "ScSb", "space_group": "Fm-3m", "share_of_atoms": 0.333, "formation_energy_eV_per_atom": -1.13, "structure_is_from": "the Materials Project"}], "energy_above_that_mixture_meV_per_atom": 6}, "structure": {"cell": {"a": 4.17, "b": 5.902, "c": 12.525}, "sites": [["Sc", "2a", 0, 0, 0], ["Sc", "4i", 0, 0, 0.3293], ["Bi", "2d", 0.5, 0, 0.5], ["Sb", "4j", 0.5, 0, 0.1654]], "relaxed_in": "r²SCAN+rVV10", "before_relaxation": {"source": "a calculated one from the Alexandria database", "space_group": "Immm", "cell": {"a": 4.188, "b": 5.932, "c": 12.619}, "sites": [["Sc", "2a", 0, 0, 0], ["Sc", "4i", 0, 0, 0.3283], ["Bi", "2d", 0.5, 0, 0.5], ["Sb", "4j", 0.5, 0, 0.1651]]}}, "notes_on_the_results": {"notes": ["Another structure of this formula, one from Alexandria in space group C2/c, is level with the crystal, and has nearly the same volume.", "No lower state came from starting with parallel spins.", "Its electrons could fill whole bands, but these overlap the next by at least 1.24 eV."], "on_the_method": {"known_error": "On compounds with a large volume per atom in our tests, it missed measured formation enthalpies by 0.06 eV per atom and volumes by 1.7% on average. Its competing phases and elements may have used any of our builds. Put on one zero, their energies agreed within 0.13 meV per atom in nine of ten, but about one magnetic run in fifty ended in another state."}}, "run_times": {"relaxation_and_ground_state": ["The learned potential PET-MAD, first guess at the structure, which DFT may not use (6 atoms): 13 s on 4 vCPUs (Intel Xeon).", "r²SCAN+rVV10 single point, 5 runs (6 atoms): from 5 s (192 k-points, light settings) to 10 s (560 k-points) on 4 vCPUs (AMD EPYC), summing to 40 s.", "r²SCAN+rVV10 relaxation (6 atoms, 243 k-points, 4 steps): 8 s on 16 vCPUs (AMD EPYC).", "r²SCAN+rVV10 single point with band energies (6 atoms, 320 k-points, bands at 249 k-points): 6 s on 16 vCPUs (AMD EPYC).", "r²SCAN+rVV10 single point with density of states (6 atoms, 135 k-points, 1,080-point k-mesh for the density of states): 10 s on 16 vCPUs (AMD EPYC).", "r²SCAN+rVV10+SOC single point with density of states (6 atoms, 135 k-points, 1,080-point k-mesh for the density of states): 21 s on 16 vCPUs (AMD EPYC).", "Together these used 16 vCPU-minutes."]}}